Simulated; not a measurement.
{"formula": "RbPaF6", "space_group": "Cmme", "property": "large polarons", "method": {"name": "r²SCAN+rVV10, by Fröhlich's model and Feynman's solution of it, from the band masses, the Born charges and the vibrations at Γ, with the response to a field in r²SCAN", "program": "dft", "known_error": "In our tests on six simple semiconductors and halides, the electrons' coupling lay within 20% of the value that follows from measurements in five (listed by Devreese, arXiv:cond-mat/0004497) and was half of it in CuCl (whose measured phonon we took from memory), and holes, edges of d or f bands and compounds of Pb, Bi or Po weren't tested."}, "notes": ["Spin–orbit coupling is left out. Where an edge is made of the levels of Pa, other than s levels, it can change that carrier's mass severalfold, and the other values change with the mass.", "Masses are in electron masses, at the polar phonons' energy from each band edge, and α is the Fröhlich coupling. The model leaves out short-range forces, which can trap a carrier whatever its α.", "Here k is in the reciprocal vectors of the cell that is given.", "The remaining notes are on the crystal's structure and ground state.", "Few compounds of Pa have been made, so a missing competing phase is likelier than usual.", "Where empty 5f levels set the gap, that in r²SCAN+rVV10 can be far narrower than a hybrid functional's, and we haven't tested it against measurement.", "With spin–orbit coupling a gap in r²SCAN+rVV10 is usually too narrow, so it needn't be nearer the real one than the gap without."], "caution": "Some of these results are doubtful; see the notes after them.", "structure": {"cell": {"a": 7.912, "b": 10.804, "c": 6.902}, "sites": [["Rb", "4g", 0, 0.25, 0.4826], ["Pa", "4e", 0.25, 0.25, 0], ["F", "8m", 0, 0.1406, 0.0379], ["F", "16o", 0.2239, 0.1341, 0.7552]], "relaxed_in": "r²SCAN+rVV10", "starting_structure": "a calculated one from the Materials Project"}, "values": {"electron_frohlich_coupling": null, "electron_polaron_binding_meV": null, "electron_polaron_mass_m_e": null, "hole_frohlich_coupling": null, "hole_polaron_binding_meV": null, "hole_polaron_mass_m_e": null, "mean_longitudinal_polar_phonon_meV": null}, "ground_state": {"method": "r²SCAN+rVV10", "program": "dft", "energy_above_hull_meV_per_atom": 123, "magnetic_order": "none"}, "notes_on_the_results": {"notes": ["A vibration at Γ is imaginary, at 82i cm⁻¹, so the crystal would distort. That vibration's kinetic energy is 100% F.", "ε∞ is 2.17. What follows is for the undistorted crystal, and leaves out any vibration that stays imaginary with the long wave's own field. By the others, 1/ε∞ − 1/ε₀, as a mean over directions, is 0.317. The longitudinal polar modes that screen most lie between 3 and 69 meV. One mean stands for them only roughly. Of all this, only ε∞ counts as a value.", "Electrons, at the zone-boundary point k = (0, 1, 0): the conductivity mass is 7.6, and α uses ⟨√m⟩² = 14. Summed over the polar modes, α is 33.99, and with a mean phonon of 23 meV the length √(ħ/2mω) is 3.4 Å. The polaron is bound by 2890 meV, and its mass is 1100000. With the band's anisotropy, the coupling is taken to add to the polaron's mass as α = 52.54 would in a round band. By direction and band, the masses run from about 2.8 to 97 or more, so one mass stands for them only roughly. The polaron's binding and mass are unsure, since so strongly coupled a carrier may well trap itself and hop, which a large polaron's model doesn't describe. None of these numbers for the electrons counts as a value, since the crystal would distort.", "Holes, at the zone-boundary point k = (0, 0, 0.5): the conductivity mass is 5.0, and α uses ⟨√m⟩² = 6.0. Summed over the polar modes, α is 18.68, and with a mean phonon of 29 meV the length √(ħ/2mω) is 4.7 Å. The polaron is bound by 1160 meV, and its mass is 25000. With the band's anisotropy, the coupling is taken to add to the polaron's mass as α = 22.88 would in a round band. By direction and band, the masses run from about 3.0 to 24 or more, so one mass stands for them only roughly. The polaron's binding and mass are unsure, since so strongly coupled a carrier may well trap itself and hop, which a large polaron's model doesn't describe. Another valley at the zone-boundary point k = (0, 1, 0), 0.05 eV further from the gap, is left out. None of these numbers for the holes counts as a value, since the crystal would distort.", "The remaining notes are on the crystal's structure and ground state.", "The crystal lies 123 meV per atom above another structure of this formula, one from our own calculations in space group Cmme too but with its atoms arranged differently."]}, "run_times": {"this_property": ["r²SCAN+rVV10 finite-difference Γ-point phonons with their ground state (16 atoms, 36 k-points): 24 min on 16 vCPUs (Intel Xeon).", "r²SCAN DFPT permittivity and Born charges with their ground state (16 atoms, 36 k-points): 83 s on 16 vCPUs (AMD EPYC).", "r²SCAN+rVV10 single point with band energies, 2 runs (16 atoms, 36 k-points, bands at 56 k-points): 8 to 11 s each on 16 vCPUs (Intel Xeon).", "r²SCAN+rVV10 single point with band energies, 2 runs (16 atoms, 36 k-points, bands at 4 k-points): 11 to 12 s each on 4 vCPUs (Intel Xeon).", "Together these used 6.8 vCPU-hours."]}}